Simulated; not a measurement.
{"formula": "FrK2Sc(PO4)2", "space_group": "P-3m1", "property": "spin–orbit splittings at the band edges", "method": {"name": "r²SCAN with spin–orbit coupling", "program": "dft", "known_error": "In our tests on 11 semiconductors with no atom heavier than tellurium, r²SCAN's split-off energies were typically 5% under the measured ones (in Carrier and Wei, arXiv:cond-mat/0403409), while its gaps are usually too narrow, and its spin splittings have had only one test against measurement (Sakano et al., arXiv:1205.3005)."}, "notes": ["The bands, and so the gap, were made self-consistent with spin–orbit coupling, with no atom moved.", "The crystal has an inversion, which with time reversal keeps every level twofold, so no band's spins are split.", "The remaining notes are on the crystal's structure and ground state.", "Nearly all the compounds of Fr from which the hull is built are copies of like elements' compounds, so a missing competing phase is likelier than usual.", "The gap in r²SCAN is typically 20 to 30% too narrow, by our tests."], "values": {"r²SCAN_gap_without_the_coupling_eV": 4.77, "r²SCAN_gap_with_the_coupling_eV": 4.75, "valence_top_at": "A", "conduction_bottom_at": "Γ", "valence_spin_splitting_meV": 0, "valence_spin_splitting_coefficient_α_eV_Å": 0, "conduction_spin_splitting_meV": 0, "conduction_spin_splitting_coefficient_α_eV_Å": 0}, "structure": {"cell": {"a": 5.515, "c": 7.974}, "sites": [["Fr", "1a", 0, 0, 0], ["K", "2d", "1/3", "2/3", 0.2548], ["Sc", "1b", 0, 0, 0.5], ["P", "2d", "1/3", "2/3", 0.7163], ["O", "2d", "1/3", "2/3", 0.9062], ["O", "6i", 0.1809, 0.8191, 0.6494]], "relaxed_in": "r²SCAN", "starting_structure": "a guess, made by putting other elements into another crystal's structure, with its cell estimated from like compounds, by learned potentials and a fit to DFT's volumes"}, "ground_state": {"method": "r²SCAN", "program": "dft", "energy_above_hull_meV_per_atom": 0, "magnetic_order": "none"}, "notes_on_the_results": {"notes": ["Without the coupling, the valence edge at A has three levels within 292 meV. With it, the second pair of levels there lies 36 meV lower than the first, and the third 312 meV lower. The closest fit to one threefold level has a split-off energy of 57 meV. That doesn't count as a value, since unrelated levels can fit an energy so far under their spread by chance.", "Without the coupling, the conduction edge isn't a threefold level that lies clear of the other bands, so it gets no split-off energy."]}, "run_times": {"this_property": ["r²SCAN+SOC single point with band energies (14 atoms, 48 k-points, with a search for the band edges over many further k-points): 2.1 min on 16 vCPUs (Intel Xeon)."]}}